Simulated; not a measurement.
{"formula": "LiTl2V3F12", "space_group": "R-3m", "property": "magnetic ground state among collinear orders", "method": {"name": "r²SCAN+U (U = 1 eV on V)", "program": "dft", "known_error": "On oxides and halides with a U in our tests, it told rightly whether a magnet has a net moment or is an antiferromagnet in 158 of 184, missed measured ordered moments by 0.3 μB on average, and gave an order to 10 of 11 that really have none. Its competing phases and elements may have used any of our builds. Put on one zero, their energies agreed within 0.13 meV per atom in nine of ten, but about one magnetic run in fifty ended in another state."}, "notes": ["The moments are spins alone, and a site's is that within a sphere whose radius is about 0.4 of its atom's shortest bond.", "The values with spin–orbit coupling rest on a further run, with no atom moved and the spins started along c. All the others leave it out.", "In our tests on five chlorides and bromides, the gap in r²SCAN with a U was up to 1.5 eV too narrow. We have tested no fluoride, whose gap may be several eV too narrow."], "caution": "Some of these results are doubtful; see the notes after them.", "structure": {"cell": {"a": 7.364, "c": 17.466}, "sites": [["Li", "3a", 0, 0, 0], ["Tl", "6c", 0, 0, 0.3475], ["V", "9d", 0.5, 0, 0.5], ["F", "18h", 0.1275, 0.8725, 0.1886], ["F", "18h", 0.1353, 0.8647, 0.9386]], "relaxed_in": "r²SCAN+U (U = 1 eV on V)", "starting_structure": "a calculated one from the Alexandria database"}, "values": {"magnetic_order": "ferromagnetic", "kind_of_order_is_decided_in_this_method": false, "net_moment_μB_per_formula_unit": 6.0, "magnetisation_T": 0.26, "site_moments_μB": {"V": 1.51}, "with_spin_orbit": {"sizes_of_spin_moments_μB": {"V": 1.51}, "net_spin_moment_μB_per_formula_unit": 6.0}, "without_it_on_the_same_k_points": {"sizes_of_spin_moments_μB": {"V": 1.51}, "net_spin_moment_μB_per_formula_unit": 6.0}, "list_of_orders": [{"order": "parallel spins", "energy_meV_per_magnetic_atom": 0}, {"order": "spins opposed in none of the V–V pairs at 3.68 Å, all at 6.20 Å and none at 6.38 Å", "energy_meV_per_magnetic_atom": 0.0}, {"order": "spins opposed in 1/3 of the V–V pairs at 3.68 Å, 1/3 at 6.20 Å and 2/3 at 6.38 Å", "energy_meV_per_magnetic_atom": 0.7}, {"order": "spins opposed in 2/3 of the V–V pairs at 3.68 Å, 1/3 at 6.20 Å and 2/3 at 6.38 Å", "energy_meV_per_magnetic_atom": 1.1}]}, "ground_state": {"method": "r²SCAN+U", "program": "dft", "energy_above_hull_meV_per_atom": 23}, "notes_on_the_results": {"notes": ["By their coarse meshes of k-points, the list's energies can be several meV off.", "The magnetic order is undecided, since the lowest states are too close to rank with confidence. One of them has a net moment of 2.0 μB per formula unit, and the values are for another.", "No state is clearly lower than this one, of those found from eight collinear starts. The list's distances and energies, per V, are from rougher runs with fewer k-points, on the structure relaxed from parallel spins. With the two compared states relaxed and with the full k-points, the best other state (spins opposed in 2/3 of the pairs at 3.68 Å, 2/3 at 6.20 Å and 2/3 at 6.38 Å) lies 0.1 meV per V lower. That is so slight that parallel spins are shown by convention. The gap depends on the order: in r²SCAN+U and on the same k-points, another state, with a net moment of 2.0 μB per formula unit, has a gap that is 0.27 eV wider. In the rougher runs, an opposed order at +1.4 meV per V has a gap in r²SCAN+U that is 0.36 eV wider than parallel spins'. The list leaves out further states, from +1.1 up.", "The electrons with a U may settle in several states, and this is the lowest that a search found in this cell."]}}